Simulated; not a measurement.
{"formula": "Eu2Ru2O7", "space_group": "Fd-3m", "property": "optical response and colour of a metal", "method": {"name": "r²SCAN", "program": "dft", "known_error": "In our tests on 21 metals, its reflectance near 633 nm missed the measured one by 4 percentage points in the median, but by 19 to 28 in copper, TiN and AuAl₂, and in an earlier test by 38 in VN."}, "notes": ["The spectrum is that of independent particles, without local fields or spin–orbit coupling. The free electrons' damping isn't calculated, but taken as 0.1 eV. The transitions between bands are smeared by 0.1 eV, and their lifetimes, which would smooth peaks and dips, are left out.", "A reflectance is a flat surface's at normal incidence, and the colour is that of its mirror reflection in daylight. They and ε are means over polarisations. The film is free-standing and has that mean ε, and the sunlight is AM1.5G. The sphere is far smaller than the wavelength, and a value for a range is a mean over photon energy. The dip is the lowest clear local minimum from 390 to 750 nm, and its place is only rough.", "The lowest plasmon is taken as the first energy at which ε₁ rises through zero with an ε₂ under 2, or under 5 if that zero is sharp.", "The remaining notes are on the crystal's structure and ground state.", "r²SCAN can make the volume of a compound of divalent Eu 5% too small. It also binds trivalent Eu too weakly, by about 0.6 eV for each Eu atom beyond its usual error, in our test against measurement.", "r²SCAN can give a metal moments that are too large, or that the real one lacks, and can choose the wrong order."], "caution": "Some of these results are doubtful; see the notes after them.", "values": {"unscreened_plasma_energy_of_free_electrons_eV": 0.96, "polarisation_of_plasmon_and_onset": "in the direction in which the crystal conducts best", "lowest_plasmon_eV": null, "interband_onset_eV": null, "reflectance_percent": {"450 nm": 26, "550 nm": 23, "633 nm": 25, "650 nm": 25}, "permittivity_at_633_nm": {"ε1": 6.1, "ε2": 4.8}, "dip_in_reflectance": {"wavelength_nm": 500, "reflectance_percent": 21}, "interband_ε2": {"0.5 eV": 7.8, "0.75 eV": 8.9, "1 eV": 5.5, "1.25 eV": 4.2, "1.5 eV": 3.9, "2 eV": 4.7, "3 eV": 5.6, "5 eV": 5.1}, "colour_CIELAB": {"L*": 55, "a*": 6, "b*": -3, "C*": 7}, "sunlight_absorbed_by_an_opaque_piece_percent": 74, "daylight_through_a_10_nm_film_percent": 63, "width_of_hyperbolic_range_eV": null, "absorption_of_a_small_sphere_in_water_um2_per_um3": {"400 to 700 nm": 9.9, "700 to 1350 nm": 5.9}, "mean_interband_ε2_from_800_to_2500_nm": 6.1}, "structure": {"origin_choice": 2, "cell": {"a": 10.291}, "sites": [["Eu", "16c", 0, 0, 0], ["Ru", "16d", 0.5, 0.5, 0.5], ["O", "8a", 0.125, 0.125, 0.125], ["O", "48f", 0.4211, 0.125, 0.125]], "relaxed_in": "r²SCAN", "starting_structure": "a calculated one from the Materials Project"}, "ground_state": {"method": "r²SCAN", "program": "dft", "energy_above_hull_meV_per_atom": 0, "magnetic_order": "ferrimagnetic", "kind_of_order_is_decided_in_this_method": false}, "notes_on_the_results": {"notes": ["The free electrons' plasma energy is 0.96 eV (1.0 at 45° from c, 1.0 along a and 0.9 at 45° from b). The plasmon is given for light polarised in the direction in which the crystal conducts best. That polarisation's ε₁ first rises through zero at 0.49 eV, but with an ε₂ of 6.5 that is too damped to count as a plasmon. That polarisation has no plasmon up to 24 eV.", "Up to 8 eV, the mean ε₂ of the transitions between bands has local peaks of 4.8 at 2.0 eV, 6.0 at 3.2 eV and 5.3 at 5.9 eV. For light polarised in the direction in which the crystal conducts best, the ε₂ of the transitions between bands is already over 1 at 0.3 eV, the lowest energy that is looked at, so no onset is given.", "At 633 nm, depending on the polarisation, the reflectance runs from 22 to 27%, a contrast of 5 points.", "Between 0.5 and 5 eV, a small sphere of it in water absorbs with its most prominent peak at 3.94 eV, where its cross-section for each volume is 31 μm² per μm³ and ε is 2.6 + 5.0i for the polarisation that absorbs most. The sphere's plasmon needs ε₁ near −3.5 and a small ε₂.", "From 0.34 eV to 0.48 eV, ε₁ is negative for one polarisation and positive for another. But to count as hyperbolic it has to be larger in size than ε₂ in both, and no such range is 0.05 eV wide. Within that stretch it comes nearest at 0.44 eV, where ε is −4.6 + 7.1i at 45° from c and 5.0 + 7.3i at 45° from b.", "These are the figures of the magnetic order that is given, and can change much with that order. The plasma energy and colour can be far off if the moments are false. Its magnetic order, with its orbitals, has less symmetry than the structure, and so adds to any difference between polarisations. Domains, or warmth, would average that part out. r²SCAN misplaces the f levels of Eu, so the transitions from or to them are unreliable.", "The order of its spins splits polarisations that the structure makes alike, so its contrast between polarisations and any hyperbolic range may owe something to that order, and aren't given as values.", "The remaining notes are on the crystal's structure and ground state.", "Its Eu has a moment of about 6 μB, which marks it as trivalent, or nearly so. The real trivalent ion has no moment in its ground state, since its orbital moment, which is left out here, cancels its spin. r²SCAN also puts its one empty majority-spin 4f level at or just above the Fermi level, which closes any real gap or makes it far too narrow.", "The magnetic order is undecided, since the states that were compared may fill their orbitals differently.", "In its magnetic order, a distortion strains the crystal by up to 0.2% and shifts atoms by up to 0.04 Å, which is averaged out in the structure that is given.", "r²SCAN puts europium's filled 4f states too high, which often closes a gap, and then makes its magnetic order unreliable. In that functional the crystal's electrons nearly fill whole bands, so the real one may well be a semiconductor.", "The ground state leaves out spin–orbit coupling, which is strong on Ru, and can change or remove the moments, and with them the order and any gap."]}, "run_times": {"this_property": ["r²SCAN single point with independent-particle optics (22 atoms, 7×7×7 k-mesh, 277 bands, k·p interpolation between the k-points, spin-polarised): 2.8 min on 16 vCPUs (AMD EPYC)."]}}